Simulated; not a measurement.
{"material": "amorphous SiO₂/largely crystalline HfO₂ with an oxide layer of 75% W and 25% Na", "family": "dipole layers between amorphous silica and largely crystalline hafnia", "design": {"dopant": "W", "codopant": "Na", "share": 25}, "added_cations_1e14_per_cm2": {"Na": 1.81, "W": 5.44}, "method": "Learned potentials made this structure. NEP89 quenched the two films, and PET-MAD relaxed them, and then, with every mass set to 25 u, melted the middle of the stack at 5000 K, held it at 3200 K for 4.5 ps, cooled it to 1400 K in 9 ps and then to 100 K, and relaxed it. r²SCAN at 500 eV (PAW, Γ point, dipole correction) then relaxed it for up to 12 steps, towards 0.12 eV/Å. Atoms tagged 0 stayed where the potentials put them, and those tagged 2 moved as one body. The undoped stacks' and crystalline oxides' values were calculated beforehand in the DFT code, with the same PAW files. A threshold shift is the vacuum step of a blank, which is the same stack with a layer of HfO₂, less this stack's.", "check_against_measurements": "This method missed its check: for six elements, differences between mean shifts were 0.32 V off, where 0.25 was allowed and predicting no change gives 0.44. That supports a large change's direction, and not its size. The other quantities are unchecked. No measured shift was compared for Na. No measured shift was compared for W.", "limits": "There is no silicon channel, gate metal or fixed charge, and the layer was put at the interface by hand. The potentials have no explicit long-range electrostatics. PET-MAD's energies favour large dipoles more than r²SCAN's do, so it probably exaggerates differences between layers. The slab's free faces can set its gap. The melt's height is fixed by an assumed volume for each oxide, which the added thickness mostly repeats.", "note": "This is one small glass. Its step scatters from glass to glass by 0.6 to 1.2 V, depending on the layer, so only the mean of many is a prediction. A state's shares are as the DFT code divides it among the atoms, and another division would give other shares.", "zero_of_the_shifts": "The blank only adds HfO₂ to HfO₂, which should shift nothing, yet its vacuum step lies 0.26 ± 0.05 V from that of the stack with no layer, for an unknown cause. So the zero of these shifts is unsure by about that much, and those from the blank were mostly more negative than the measured ones.", "threshold_shift_of_all_cells_V": {"mean": -0.614, "standard_error": 0.08, "cells": 126, "mean_from_the_stack_with_no_layer": -0.355}, "r2SCAN": {"vacuum_step_hafnia_less_silica_eV": -0.971, "slab_gap_eV": 2.46, "highest_filled_state_shares": {"Si": 0.0, "O": 0.95, "Hf": 0.05, "W": 0.0, "Na": 0.0}, "lowest_empty_state_shares": {"Si": 0.02, "O": 0.36, "Hf": 0.01, "W": 0.61, "Na": 0.0}, "threshold_shift_V": -1.171, "largest_force_left_eV_per_angstrom": 0.226, "dopants": {"Na": {"effective_coordination_number": 4.41, "oxygen_bond_angstrom": 2.461, "share_of_its_oxygens_on_Si": 0.3, "share_of_its_oxygens_on_Hf": 0.5}, "W": {"effective_coordination_number": 4.35, "oxygen_bond_angstrom": 1.815, "share_of_its_oxygens_on_Si": 0.29, "share_of_its_oxygens_on_Hf": 0.29}}, "Si_O_Si_bridges": 44, "oxygens_on_one_Si": 9, "O_O_bonds": 0}, "structure_from_the_learned_potentials": {"cell_angstrom": [10.5, 10.5, 30.0], "elements": "Si Si O O O Si O Si Si O O Si O O Si O O O O O O Si O O Si Si Si Si O O O Si O O O O Si O Si O O O O O Si O O O Si O O Si O Si O O Si O O O Si O Si O O O O O Si O Si O Hf O Hf O O O O O O O O O Hf Hf Hf Hf O O O O O O O Hf Hf Hf O O O O O Hf Hf O O O O Hf O Hf O O O Hf O Hf Hf O Hf O O Hf O O O O Hf Hf Hf O Hf O O O O O Hf O Hf O O O O W O O O W W O W Na O W O O O O O O O O O W Na O O O O", "tags": "110100111011100001001011010000100110001000000011011111000101111100111011111111111121212121222112112221222221222212122122121212212121112121111222111111111111111111111111111", "positions_angstrom": [[5.165, 4.757, 17.034], [5.727, 7.527, 9.488], [6.332, 1.3, 5.17], [4.216, 7.22, 15.595], [5.314, 8.679, 8.378], [4.929, 1.329, 6.024], [4.884, 2.547, 10.996], [8.488, 4.01, 10.504], [10.097, 8.648, 12.702], [9.841, 3.925, 6.898], [7.037, 4.365, 11.209], [1.528, 0.193, 12.055], [5.026, 4.292, 12.943], [1.359, 10.039, 5.417], [8.41, 9.022, 7.364], [3.289, 8.158, 5.597], [5.456, 6.79, 6.394], [8.841, 2.515, 11.03], [3.045, 9.826, 7.61], [9.927, 9.384, 6.935], [4.469, 6.6, 9.989], [8.284, 3.799, 7.359], [2.816, 1.909, 9.63], [1.034, 5.443, 12.65], [10.483, 0.13, 6.062], [10.139, 0.662, 14.17], [7.74, 1.018, 5.945], [6.879, 6.454, 7.088], [4.402, 2.863, 6.104], [0.426, 1.409, 6.932], [1.351, 3.303, 11.329], [3.821, 6.833, 6.376], [3.861, 0.31, 5.334], [1.061, 9.124, 12.123], [9.117, 4.608, 13.556], [8.003, 7.577, 6.759], [0.567, 2.962, 7.324], [3.082, 6.84, 7.855], [1.31, 2.217, 10.136], [7.867, 2.301, 6.931], [8.279, 9.181, 8.956], [9.19, 0.723, 5.191], [6.716, 6.516, 8.707], [3.444, 5.372, 5.75], [4.472, 10.071, 8.383], [1.948, 3.514, 6.749], [0.764, 0.814, 10.744], [4.551, 0.025, 9.931], [2.856, 9.693, 5.98], [9.772, 9.603, 13.973], [9.753, 3.412, 17.304], [3.351, 5.796, 9.079], [6.525, 8.307, 10.684], [8.075, 1.53, 12.071], [8.104, 3.951, 8.951], [0.556, 2.949, 8.942], [3.469, 4.04, 6.699], [9.096, 8.58, 11.44], [7.447, 10.14, 6.726], [1.037, 0.944, 13.386], [5.92, 3.406, 11.943], [3.127, 0.542, 11.909], [0.934, 4.857, 11.121], [9.836, 4.951, 10.696], [3.98, 4.497, 8.205], [5.157, 0.792, 7.558], [2.027, 5.491, 10.03], [7.7, 0.179, 11.228], [3.91, 1.315, 10.662], [7.414, 4.981, 6.663], [7.901, 9.209, 10.548], [9.886, 7.225, 13.426], [7.715, 6.47, 20.608], [2.69, 5.2, 20.706], [7.739, 1.083, 20.695], [4.158, 2.45, 19.264], [9.476, 0.007, 20.981], [9.341, 7.875, 17.669], [7.225, 7.555, 18.937], [8.077, 0.271, 15.814], [6.024, 5.228, 20.498], [9.477, 2.532, 21.173], [2.445, 9.48, 24.821], [5.985, 7.768, 21.158], [2.443, 2.796, 23.296], [2.427, 3.664, 19.371], [5.942, 8.045, 23.301], [9.559, 9.058, 19.419], [4.193, 6.642, 22.815], [5.911, 2.473, 21.163], [9.444, 9.476, 24.826], [7.693, 9.164, 23.008], [2.442, 1.42, 24.768], [9.266, 7.832, 21.05], [2.432, 2.531, 21.132], [4.195, 0.131, 24.393], [2.435, 8.991, 19.448], [9.557, 3.767, 19.498], [2.444, 6.67, 24.771], [0.693, 9.163, 23.005], [0.696, 6.643, 22.814], [4.067, 10.285, 19.125], [0.693, 3.914, 23.003], [5.943, 2.797, 23.296], [7.694, 0.129, 24.394], [2.441, 4.228, 24.822], [7.692, 6.644, 22.815], [9.441, 5.262, 20.912], [4.192, 1.392, 22.812], [7.694, 5.38, 24.394], [0.696, 1.392, 22.81], [9.444, 2.796, 23.295], [8.36, 5.361, 18.64], [5.945, 4.225, 24.825], [5.937, 10.493, 20.841], [4.193, 5.38, 24.396], [7.695, 1.392, 22.811], [5.878, 9.137, 19.299], [0.694, 5.379, 24.393], [9.444, 6.667, 24.768], [0.7, 1.072, 20.728], [4.194, 3.914, 23.007], [2.538, 7.719, 21.165], [9.444, 8.046, 23.3], [2.407, 10.437, 20.998], [4.197, 9.166, 23.004], [9.444, 1.416, 24.764], [2.164, 2.92, 17.197], [2.445, 8.046, 23.298], [4.144, 1.054, 20.747], [0.694, 0.131, 24.392], [4.222, 7.774, 19.188], [4.306, 6.476, 20.654], [0.699, 2.442, 19.261], [5.943, 9.474, 24.83], [0.699, 10.205, 19.112], [9.444, 4.226, 24.823], [0.781, 4.915, 19.136], [5.906, 3.528, 19.395], [4.243, 4.925, 18.435], [0.82, 6.274, 20.686], [5.945, 1.414, 24.763], [7.694, 3.914, 23.006], [5.941, 6.665, 24.771], [9.226, 5.849, 15.887], [0.598, 2.86, 16.362], [4.404, 4.715, 15.599], [6.731, 2.204, 12.654], [5.853, 9.835, 14.346], [4.805, 5.825, 14.052], [10.362, 5.606, 14.146], [5.855, 3.322, 17.358], [8.176, 6.584, 17.183], [4.513, 1.31, 17.245], [1.299, 6.66, 15.294], [2.563, 7.904, 15.715], [3.692, 6.752, 13.082], [0.075, 1.238, 15.654], [6.394, 5.841, 16.968], [8.989, 1.44, 13.389], [0.766, 4.03, 15.042], [6.343, 6.535, 13.886], [7.456, 7.9, 15.923], [2.525, 9.21, 14.573], [7.742, 2.636, 19.315], [6.81, 9.595, 15.79], [4.303, 9.02, 12.951], [7.788, 10.129, 19.171], [0.758, 7.708, 19.385], [5.775, 9.821, 17.266], [2.352, 8.641, 17.32]]}, "structure_after_r2SCAN": {"cell_angstrom": [10.5, 10.5, 30.0], "elements": "Si Si O O O Si O Si Si O O Si O O Si O O O O O O Si O O Si Si Si Si O O O Si O O O O Si O Si O O O O O Si O O O Si O O Si O Si O O Si O O O Si O Si O O O O O Si O Si O Hf O Hf O O O O O O O O O Hf Hf Hf Hf O O O O O O O Hf Hf Hf O O O O O Hf Hf O O O O Hf O Hf O O O Hf O Hf Hf O Hf O O Hf O O O O Hf Hf Hf O Hf O O O O O Hf O Hf O O O O W O O O W W O W Na O W O O O O O O O O O W Na O O O O", "tags": "110100111011100001001011010000100110001000000011011111000101111100111011111111111121212121222112112221222221222212122122121212212121112121111222111111111111111111111111111", "positions_angstrom": [[5.727, 4.703, 16.864], [5.728, 7.529, 9.485], [6.332, 1.3, 5.17], [4.7, 7.217, 15.431], [5.314, 8.679, 8.378], [4.929, 1.329, 6.024], [4.906, 2.512, 10.974], [8.543, 3.966, 10.494], [10.147, 8.519, 12.593], [9.841, 3.925, 6.898], [7.102, 4.309, 11.212], [1.518, 0.104, 12.024], [5.112, 4.242, 12.904], [1.359, 10.039, 5.417], [8.41, 9.022, 7.364], [3.289, 8.158, 5.597], [5.456, 6.79, 6.394], [8.895, 2.464, 10.996], [3.045, 9.826, 7.61], [9.927, 9.384, 6.935], [4.475, 6.599, 9.978], [8.284, 3.799, 7.359], [2.822, 1.893, 9.591], [1.315, 5.487, 12.482], [10.483, 0.13, 6.062], [10.082, 0.543, 14.304], [7.74, 1.018, 5.945], [6.879, 6.454, 7.088], [4.402, 2.863, 6.104], [0.426, 1.409, 6.932], [1.374, 3.251, 11.306], [3.821, 6.833, 6.376], [3.861, 0.31, 5.334], [1.099, 9.014, 12.017], [9.528, 4.464, 13.474], [8.003, 7.577, 6.759], [0.567, 2.962, 7.324], [3.082, 6.84, 7.855], [1.31, 2.165, 10.114], [7.867, 2.301, 6.931], [8.279, 9.181, 8.956], [9.19, 0.723, 5.191], [6.716, 6.516, 8.707], [3.444, 5.372, 5.75], [4.472, 10.071, 8.383], [1.948, 3.514, 6.749], [0.776, 0.752, 10.698], [4.554, 0.013, 9.931], [2.856, 9.693, 5.98], [9.692, 9.492, 13.797], [10.406, 3.422, 17.123], [3.371, 5.792, 9.06], [6.522, 8.31, 10.692], [8.181, 1.482, 12.083], [8.104, 3.951, 8.951], [0.556, 2.949, 8.942], [3.469, 4.04, 6.699], [9.123, 8.374, 11.349], [7.447, 10.14, 6.726], [0.962, 0.734, 13.36], [5.98, 3.334, 11.906], [3.102, 0.554, 11.883], [1.0, 4.804, 11.038], [9.888, 4.912, 10.678], [3.98, 4.497, 8.205], [5.157, 0.792, 7.558], [2.034, 5.435, 9.921], [7.838, 0.096, 11.272], [3.897, 1.308, 10.649], [7.414, 4.981, 6.663], [7.952, 9.147, 10.551], [10.074, 7.106, 13.371], [8.378, 6.29, 20.408], [3.34, 5.027, 20.504], [8.427, 0.9, 20.458], [4.841, 2.317, 19.026], [10.165, -0.182, 20.761], [9.936, 7.745, 17.478], [7.832, 7.378, 18.718], [8.956, 0.265, 15.653], [6.703, 5.047, 20.294], [10.152, 2.327, 20.928], [3.133, 9.263, 24.579], [6.65, 7.594, 20.911], [3.131, 2.579, 23.053], [3.09, 3.512, 19.147], [6.631, 7.828, 23.059], [10.272, 8.906, 19.207], [4.881, 6.425, 22.573], [6.6, 2.283, 20.912], [10.133, 9.259, 24.583], [8.381, 8.947, 22.766], [3.131, 1.203, 24.526], [9.965, 7.628, 20.802], [3.111, 2.338, 20.886], [4.883, -0.086, 24.15], [3.119, 8.843, 19.204], [10.226, 3.599, 19.28], [3.132, 6.453, 24.528], [1.382, 8.946, 22.763], [1.384, 6.426, 22.572], [4.776, 10.144, 18.853], [1.381, 3.696, 22.76], [6.632, 2.58, 23.053], [8.383, -0.088, 24.152], [3.129, 4.012, 24.58], [8.38, 6.427, 22.572], [10.097, 5.071, 20.694], [4.88, 1.176, 22.569], [8.382, 5.163, 24.152], [1.384, 1.175, 22.567], [10.132, 2.579, 23.053], [8.949, 5.198, 18.458], [6.633, 4.008, 24.582], [6.61, 10.313, 20.628], [4.881, 5.163, 24.154], [8.383, 1.175, 22.568], [6.542, 8.988, 19.098], [1.382, 5.162, 24.151], [10.132, 6.45, 24.526], [1.385, 0.907, 20.485], [4.882, 3.697, 22.765], [3.22, 7.537, 20.911], [10.132, 7.829, 23.057], [3.105, 10.258, 20.741], [4.885, 8.949, 22.762], [10.132, 1.199, 24.522], [2.817, 2.849, 16.973], [3.133, 7.829, 23.056], [4.826, 0.899, 20.496], [1.383, -0.086, 24.149], [4.886, 7.631, 18.938], [4.958, 6.29, 20.386], [1.363, 2.29, 19.024], [6.631, 9.257, 24.587], [1.377, 10.07, 18.879], [10.132, 4.01, 24.58], [1.442, 4.77, 18.926], [6.602, 3.372, 19.17], [4.885, 4.843, 18.314], [1.479, 6.12, 20.449], [6.633, 1.197, 24.52], [8.382, 3.697, 22.763], [6.629, 6.448, 24.528], [9.738, 5.7, 15.774], [1.224, 2.83, 16.156], [4.858, 4.712, 15.51], [6.786, 2.122, 12.602], [6.618, 9.771, 14.166], [5.146, 5.841, 13.933], [10.729, 5.523, 14.03], [6.456, 3.272, 17.12], [8.72, 6.461, 17.078], [5.036, 1.235, 16.96], [1.738, 6.736, 15.06], [3.042, 7.934, 15.448], [4.056, 6.827, 12.985], [0.596, 1.25, 15.56], [6.94, 5.802, 16.771], [9.071, 1.451, 13.405], [1.33, 4.029, 14.833], [6.719, 6.416, 13.636], [8.075, 7.819, 15.722], [3.051, 9.263, 14.332], [8.418, 2.458, 19.066], [7.61, 9.538, 15.568], [4.852, 9.067, 12.755], [8.465, 9.944, 18.956], [1.448, 7.562, 19.138], [6.563, 9.788, 16.99], [2.91, 8.646, 17.073]]}, "run_times": ["melt and quench of 2 cells with the learned potential PET-MAD, 64 runs (171 atoms): 2,325 to 6,696 s each on 4 vCPUs (AMD EPYC, Intel Xeon).", "r²SCAN relaxation, 127 runs (171 atoms): 141 to 1,203 s each on 16 vCPUs (AMD EPYC, Intel Xeon).", "HSE06 single point, 4 runs (171 atoms): 728 to 1,085 s each on 16 vCPUs (AMD EPYC, Intel Xeon)."]}